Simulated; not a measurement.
{"formula": "Li2CdW2O8", "space_group": "P-1", "property": "orbital make-up of the electronic states", "method": {"name": "r²SCAN, with Löwdin's projections of the states", "program": "our DFT code", "known_error": "In our tests on 61 crystals, our DFT code and VASP agreed within 0.05 eV on a centre and 1 point on a share nine times in ten, but another choice of orbitals often changes a share by 10 to 60% of itself, and typically moves a centre by 0.1 eV, or by 0.3 for an early metal's d and 0.7 for a metal's p."}, "notes": ["Our DFT code projects the states on free atoms' orbitals, made orthogonal by Löwdin's method, and our own script averages over energy, so counts and shares are approximate.", "A shell's centre is the mean energy of the middle 80% of its filled states, over all its element's atoms, and its marks are the means around their 10% and 90% points. Its count includes its share of the bonds, so a formally empty shell has one too.", "What a shell has below the lowest energy that is counted, as in the 2s bands of N, O and F, is left out, so its count can be short.", "In our tests against measurement (in arXiv:1505.05245 and arXiv:2007.11150), r²SCAN put the d states of Zn and Cd 1.6 to 3.2 eV too high.", "Energies are from the valence-band top, and states are counted down to −12 eV, or −17 for Cd 4d. A shell may have gaps between its marks, so its centre is a mean and needn't be a level. Weight in a distant band can pull a mark far out, and the centre too.", "The shares of the highest filled and the lowest empty state are means over any states that are degenerate with them. Those within 0.3 eV can differ, since a flatter band nearby can outweigh that state.", "The rest of the states lies in shells that aren't named, such as most elements' outer s, or in no orbital, as between the atoms. Most metals' empty p shells aren't projected on, so their neighbours' counts and shares take in part of that weight.", "These states are calculated without spin–orbit coupling, which would split W 5d.", "The remaining notes are on the crystal's structure and ground state.", "In a wide-gap oxide of Ti, V, Nb, Ta, Mo or W, the gap in r²SCAN is typically 0 to 15% below the measured edge of absorption, by our tests."], "structure": {"cell": {"a": 4.997, "b": 5.776, "c": 6.078, "alpha": 109.8, "beta": 91.04, "gamma": 114.95}, "sites": [["Li", "2i", 0.468, 0.9174, 0.2628], ["Cd", "1a", 0, 0, 0], ["W", "2i", 0.2338, 0.4674, 0.6613], ["O", "2i", 0.0223, 0.7454, 0.2114], ["O", "2i", 0.0578, 0.7187, 0.6574], ["O", "2i", 0.4528, 0.2814, 0.5375], ["O", "2i", 0.4997, 0.7425, 0.9238]], "relaxed_in": "r²SCAN", "starting_structure": "a calculated one from the Open Quantum Materials Database"}, "values": {"filled_shells": {"Cd 4d": {"electrons_per_atom": 9.9, "centre_eV": -6.24, "lower_mark_eV": -6.8, "upper_mark_eV": -3.8}, "W 5d": {"electrons_per_atom": 3.1, "centre_eV": -4.27, "lower_mark_eV": -5.8, "upper_mark_eV": -2.4}, "O 2p": {"electrons_per_atom": 4.9, "centre_eV": -2.6, "lower_mark_eV": -5.3, "upper_mark_eV": -0.8}}, "shares_within_0.3_eV_of_the_valence_band_top_percent": {"O 2p": 87, "Cd 4d": 9, "W 5d": 1, "the rest": 3}, "shares_within_0.3_eV_of_the_conduction_band_bottom_percent": {"W 5d": 64, "O 2p": 23, "the rest": 13}, "shares_of_the_highest_filled_state_percent": {"O 2p": 88, "Cd 4d": 10, "W 5d": 1, "the rest": 2}, "shares_of_the_lowest_empty_state_percent": {"W 5d": 53, "O 2p": 20, "the rest": 27}}, "ground_state": {"method": "r²SCAN", "program": "our DFT code", "energy_above_hull_meV_per_atom": 6, "magnetic_order": "none"}, "run_times": {"this_property": ["Our DFT code, r²SCAN single point with density of states (13 atoms, 150 k-points, 1,560-point k-mesh for the density of states): 49 s on 16 vCPUs (Intel Xeon)."]}}